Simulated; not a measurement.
{"formula": "Ti4Bi3", "space_group": "I-43d", "property": "plasma frequency and Fermi velocity", "method": {"name": "r²SCAN", "program": "The DFT code and BoltzTraP2 26.3.1", "known_error": "In our tests on 28 metals, its plasma frequencies missed the measured ones by 13% in the median and were mostly too high, most of all in the magnets Fe and FeSn, at 1.7 and 2.6 times the measured."}, "notes": ["BoltzTraP2 interpolated the bands from 119 irreducible k-points. The sums over the Fermi surface are at 300 K, without spin–orbit coupling. The plasma frequency is Drude's, unscreened. All electrons are taken to have one mean free path λ, which isn't calculated. Correlations that make electrons heavier are left out.", "These are the figures of the magnetic order that is given, and can change much with that order.", "The remaining notes are on the crystal's structure and ground state.", "r²SCAN can give a metal moments that are too large, or that the real one lacks, and can choose the wrong order."], "values": {"plasma_frequency_eV": 1.77, "rms_fermi_velocity_1e5_m_per_s": 2.29, "resistivity_times_mean_free_path_1e-16_ohm_m2": 39.2}, "structure": {"cell": {"a": 8.504}, "sites": [["Ti", "16c", 0.0843, 0.0843, 0.0843], ["Bi", "12a", 0.375, 0, 0.25]], "relaxed_in": "r²SCAN", "starting_structure": "a calculated one from the Open Quantum Materials Database"}, "ground_state": {"method": "r²SCAN", "program": "dft", "energy_above_hull_meV_per_atom": 74, "magnetic_order": "antiferromagnetic"}, "notes_on_the_results": {"notes": ["On their own k-mesh, these sums have 0.50 states per eV and atom at the Fermi level."]}, "run_times": {"this_property": ["r²SCAN single point with band energies, 5 runs (14 atoms, 7×7×7 k-mesh, spin-polarised): from 22 s (bands at 45 k-points) to 2.2 min (bands at 320 k-points) on 16 vCPUs, summing to 4.8 min.", "BoltzTraP2, band interpolation and Boltzmann transport, 3 runs (14 atoms, 18 bands): from 5 s (24 irreducible k-points) to 8 s (45 irreducible k-points) on 4 vCPUs (Intel Xeon), summing to 18 s.", "Together these used 79 vCPU-minutes."]}}